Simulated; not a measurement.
{"formula": "VCrFe2", "space_group": "Cmm2", "property": "Bader charges", "method": {"name": "r²SCAN, with Bader's analysis of the density", "program": "our DFT code", "known_error": "In our tests on over 100 crystals, our DFT code's and VASP's mean charges of an element differed by 0.01 e in the median, and by about 0.3 e at most, in perchlorates, where our DFT code's match a calculation with all the electrons."}, "notes": ["Sites are numbered by element in the order of the structure's list, and are given only where an element's atoms differ by 0.05 e or more.", "A Bader charge is not an oxidation state: in a salt it's usually smaller, and in an alloy it also counts how the atoms share the space.", "Our own script averages the atoms' charges, and gives any maximum of the density on a bond between two like atoms of a non-metal or metalloid to those atoms.", "Electrons between the atoms, as in an electride, count as an atom's unless the density has a maximum there.", "The remaining notes are on the crystal's structure and ground state.", "r²SCAN puts the magnetic metals Cr, Fe and Co too low in energy beside many of their compounds, so one that has been made can seem unstable, most of all where that element is among its competing phases.", "r²SCAN can give a metal moments that are too large, or that the real one lacks, and can choose the wrong order."], "values": {"mean_charges_e": {"V": 0.45, "Cr": -0.05, "Fe": -0.2}, "charges_of_unlike_sites_e": {"Fe1": -0.14, "Fe2": -0.26}, "mean_basin_volumes_Å3": {"V": 10.9, "Cr": 12.0, "Fe": 12.1}}, "structure": {"cell": {"a": 2.904, "b": 3.997, "c": 8.118}, "sites": [["V", "2a", 0, 0, 0], ["Cr", "2b", 0, 0.5, 0.2545], ["Fe", "2a", 0, 0, 0.4995], ["Fe", "2b", 0, 0.5, 0.744]], "relaxed_in": "r²SCAN", "starting_structure": "a calculated one from the Alexandria database"}, "ground_state": {"method": "r²SCAN", "program": "our DFT code", "energy_above_hull_meV_per_atom": 159, "magnetic_order": "antiferromagnetic"}, "run_times": {"this_property": ["Our DFT code, r²SCAN single point with Bader charges (8 atoms, 2,304 k-points, spin-polarised): 4.6 min on 16 vCPUs (Intel Xeon)."]}}